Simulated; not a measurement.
{"formula": "Zr0.75Mn0.25O2", "space_group": "P2_1/c", "property": "random alloy", "of": {"alloy": "Zr1-xMnxO2", "x": 0.25}, "method": {"name": "r²SCAN on a special quasirandom cell of 48 atoms, at 0 K and without the entropy of mixing; the gap is HSE06's without spin–orbit coupling, from that cell's highest filled level to its lowest empty one", "program": "The DFT code, and icet 4.0 for the arrangement", "known_error": "In our tests on 44 magnetic insulators of 3d metals, HSE06 missed the measured gap, mostly an edge of absorption, by 0.7 eV on average, and was usually too wide."}, "notes": ["The gap is that of one small arrangement, whose outermost levels may lie on a few atoms, so it can differ in a larger cell.", "Without a U, r²SCAN's gap in a compound with moments on an open d shell can be several times too narrow, or missing.", "r²SCAN can choose the wrong magnetic order for an end member, or give one to a crystal that really has none.", "The cell holds only 4 Mn atoms, so it is a rough stand-in for a random alloy.", "The distances are means over each shared site's 6 nearest atoms."], "values": {"band_gap_eV": 2.99, "mixing_energy_meV_per_atom": 67.6, "interaction_parameter_eV_per_shared_site": 1.081, "formation_energy_eV_per_atom": -3.237, "net_spin_moment_μB_per_atom": 0.0, "mean_sizes_of_spin_moments_in_atomic_spheres_μB": {"Mn": 2.45}, "density_g_per_cm3": 5.7, "volume_Å3_per_atom": 11.09, "volume_above_vegards_law_percent": -0.1, "mean_nearest_neighbour_distances_Å": {"Zr–O": 2.13, "Mn–O": 1.93}}, "structure": {"cell": {"a": 5.074, "b": 4.915, "c": 5.346, "beta": 93.48}, "sites": [[{"Zr": 0.75, "Mn": 0.25}, "4e", 0.241, 0.0158, 0.2979], ["O", "4e", 0.0579, 0.7595, 0.5715], ["O", "4e", 0.4389, 0.2197, 0.6015]], "relaxed_in": "r²SCAN", "starting_structure": "one between the relaxed ZrO2 and MnO2, both begun in the structure of ZrO2, which is a measured one from the Crystallography Open Database"}, "ground_state": {"method": "r²SCAN", "program": "dft", "energy_above_hull_meV_per_atom": 72}, "notes_on_the_results": {"notes": ["MnO2 relaxes far from this structure, into space group Pbcn, and the mixing energy and Vegard's law are taken from that form.", "Among measured and predicted phases the hull is of ZrO2 (P2_1/c) and MnO2 (P4_2/mnm), and lies 4 meV per atom below those end members.", "The cell's spins were started in the antiferromagnetic order that was found for MnO2. No other start was tried, so a lower state may exist, and a real alloy's spins may be disordered. The mixing energy is taken from each end member's own lowest state, which for ZrO2 has no moments.", "The structure is the supercell's average, in ZrO2's symmetry, and the atoms lie up to 0.44 Å from its sites. A learned potential took the relaxation's first steps, and DFT finished it.", "The formation energy is relative to antiferromagnetic δ-Mn (lower in r²SCAN than its usual form), ω-Zr (lower in r²SCAN than its usual form) and O₂ molecules."]}, "run_times": {"this_property": ["r²SCAN single point, 2 runs (12 atoms): 11 s (72 k-points, spin-polarised) and 20 s (280 k-points) on 4 vCPUs (Intel Xeon).", "r²SCAN relaxation (12 atoms, 72 k-points, 5 steps): 11 s on 4 vCPUs (Intel Xeon).", "r²SCAN single point with band energies (12 atoms, 72 k-points, bands at 148 k-points): 6 s on 16 vCPUs (Intel Xeon).", "r²SCAN single point with band energies, 2 runs (12 atoms, 72 k-points): 5 s (bands at 31 k-points) and 10 s (bands at 10 k-points) on 4 vCPUs (Intel Xeon).", "The learned potential PET-OMat, first guess at the structure, which DFT may not use (12 atoms): 11 s on 4 vCPUs (AMD EPYC).", "r²SCAN single point, 19 runs: from 6 s (12 atoms, 120 k-points, light settings) to 21 s (24 atoms, 64 k-points, spin-polarised, light settings) on 4 vCPUs (AMD EPYC), summing to 4.3 min.", "r²SCAN single point, 14 runs (spin-polarised): from 6 s (24 atoms, 54 k-points, light settings) to 99 s (48 atoms, 80 k-points) on 16 vCPUs (AMD EPYC), summing to 3.5 min.", "r²SCAN relaxation, 11 runs (spin-polarised): from 7 s (12 atoms, 90 k-points, 2 steps) to 2.5 min (48 atoms, 48 k-points, 7 steps) on 16 vCPUs (AMD EPYC), summing to 4.9 min.", "r²SCAN single point with band energies, 9 runs (spin-polarised): from 8 s (12 atoms, 392 k-points, bands at 10 k-points) to 2.9 min (48 atoms, 80 k-points, bands at 94 k-points) on 16 vCPUs (AMD EPYC), summing to 8.4 min.", "The learned potential PET-OMat, relaxations of the shaken end members, with the choice of their supercell (48 atoms): 29 s on 4 vCPUs (AMD EPYC).", "icet and the learned potential PET-OMat, search for a special quasirandom structure, and its relaxation to start DFT from (48 atoms): 51 s on 4 vCPUs (AMD EPYC).", "HSE06 single point with band energies (48 atoms, 18 k-points, bands at 2 k-points, spin-polarised): 1.9 min on 32 vCPUs (AMD EPYC).", "Together these used 6.0 vCPU-hours.", "Its runs, timed or not, include those on its pure end members."]}}